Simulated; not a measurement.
{"formula": "Ti4CN3", "space_group": "Pm-3m", "property": "lattice thermal conductivity", "of": {"temperature_K": 300}, "method": {"name": "the phonons' Boltzmann equation with three-phonon, four-phonon and isotope scattering but none by electrons, and wave-like tunnelling between branches, on forces from r²SCAN", "program": "The DFT code, phono3py 4.13 and FourPhonon 1.3, with our own scripts for the force constants", "known_error": "In our test on six metals, against the lattice's part in published calculations that have the electrons' scattering, three came within 15% and three were about 2 to 4 times too high, and four carbides and nitrides that we checked for their high values were 4 to 9 times too high."}, "notes": ["The conductivity is the ordered model's. Scattering by disorder is left out, so the disordered alloy's may be several times lower, above all where it mixes unlike masses.", "The conductivity is a mean over directions, for the perfect lattice as it is at 0 K, whether or not that survives to this temperature.", "The force constants were fitted to the forces in 62 randomly displaced supercells, without the long-range forces of Born charges, which need a gap.", "In r²SCAN the crystal has no gap, or one of under 0.1 eV. Heat that electrons carry, which is most of a good metal's, is left out, and so is their scattering of phonons. In our test, InAs, InSb and black phosphorus, whose calculated gaps are under 0.1 eV, came within 13% of their measured conductivities. Cu, TiC and θ-TaN came within 15% of the lattice's part in published calculations that have that scattering, but W was 4 times as high. Al was about 2 to 3.5 times as high as published even without it. TiN, HfN, TaC and NbC, which were checked for their high values, were 4 to 9 times as high as published lattice parts.", "The strongest bonds set the cubic forces' share, which says little of a loosely held atom.", "The carriers' medians are weighted by the heat that each mode carries, and that of the free path needn't be the product of the other two. These medians follow whichever modes still carry the heat, so more scattering can raise them.", "Branches are counted from the lowest at each wavevector.", "The phonons' mesh has 1,331 wavevectors, and a listed mode's share of the heat is that of all its equivalent wavevectors together. The modes nearest Γ also stand for the longer waves that the mesh misses, so their shares, and those of the lowest frequencies, depend on the mesh.", "Tunnelling between branches is in the conductivity, and is left out of the shares of the heat and of the medians. Tunnelling isn't calculated again for any figure in grains, with one isotope or without four-phonon scattering.", "The grains' walls are taken to scatter every phonon.", "The heat capacity and the diffusivity too are the vibrations' alone.", "The supercells' electrons are smeared by 0.2 eV, which weakens any anomaly that comes from the Fermi surface.", "Wavevectors q are in the reciprocal axes of the conventional cell."], "caution": "Some of these results are doubtful; see the notes after them.", "values": {"conductivity_W_per_m_K": 41, "isotopically_pure_conductivity_W_per_m_K": 44, "conductivity_in_100_nm_grains_W_per_m_K": 19, "lattice_thermal_diffusivity_mm2_per_s": 13, "isochoric_heat_capacity_MJ_per_m3_K": 3.1, "heat_carriers": {"median_free_path_nm": 190, "median_speed_km_per_s": 5.4, "median_lifetime_ps": 22, "percent_of_heat_capacity_that_carries_half_the_heat": 0.92}, "frequency_below_which_heat_is_carried_cm-1": {"50%": 151, "90%": 232}, "percent_of_heat_by_frequency_cm-1": {"0 to 50": 9, "50 to 100": 20, "100 to 150": 17, "150 to 200": 34, "200 to 250": 13, "250 to 300": 4, "over 300": 3}, "percent_of_heat_by_branch": {"1": 24, "2": 36, "3": 27, "4": 3, "5": 3, "6": 2, "7 to 24": 5}, "modes_that_carry_the_most_heat": [{"branch": 3, "at": "q = (1/11, 1/11, 1/11)", "equivalent_wavevectors": 8, "frequency_cm-1": 120, "speed_km_per_s": 9.5, "lifetime_ps": 60, "percent_of_heat": 6.0}, {"branch": 1, "at": "q = (1/11, 1/11, 0)", "equivalent_wavevectors": 12, "frequency_cm-1": 62, "speed_km_per_s": 6.0, "lifetime_ps": 71, "percent_of_heat": 4.9}, {"branch": 1, "at": "q = (1/11, 0, 0)", "equivalent_wavevectors": 6, "frequency_cm-1": 44, "speed_km_per_s": 6.0, "lifetime_ps": 120, "percent_of_heat": 4.7}, {"branch": 2, "at": "q = (1/11, 0, 0)", "equivalent_wavevectors": 6, "frequency_cm-1": 44, "speed_km_per_s": 6.0, "lifetime_ps": 120, "percent_of_heat": 4.7}, {"branch": 3, "at": "q = (2/11, 1/11, 1/11)", "equivalent_wavevectors": 24, "frequency_cm-1": 166, "speed_km_per_s": 8.7, "lifetime_ps": 22, "percent_of_heat": 4.5}, {"branch": 1, "at": "q = (2/11, 1/11, 0)", "equivalent_wavevectors": 24, "frequency_cm-1": 96, "speed_km_per_s": 5.8, "lifetime_ps": 44, "percent_of_heat": 4.2}, {"branch": 3, "at": "q = (1/11, 1/11, 0)", "equivalent_wavevectors": 12, "frequency_cm-1": 99, "speed_km_per_s": 9.5, "lifetime_ps": 22, "percent_of_heat": 3.6}, {"branch": 2, "at": "q = (3/11, 1/11, 0)", "equivalent_wavevectors": 24, "frequency_cm-1": 132, "speed_km_per_s": 5.3, "lifetime_ps": 42, "percent_of_heat": 3.1}], "heat_capacity_weighted_anharmonic_linewidth_percent_of_frequency": 0.95, "cubic_forces_at_classical_thermal_displacements_percent_of_harmonic": 10, "four_phonon_percent_of_heat_carrying_phonons_scattering": 4, "tunnelling_percent_of_conductivity": 1}, "structure": {"cell": {"a": 4.254}, "sites": [["Ti", "1a", 0, 0, 0], ["Ti", "3c", 0, 0.5, 0.5], ["C", "1b", 0.5, 0.5, 0.5], ["N", "3d", 0.5, 0, 0]], "relaxed_in": "r²SCAN", "starting_structure": "an ordered model of a disordered alloy, made by putting other elements into a structure from the Materials Project or the Crystallography Open Database and relaxing it with the learned potential PET-OMat"}, "ground_state": {"method": "r²SCAN", "program": "dft", "energy_above_hull_meV_per_atom": 5, "magnetic_order": "none"}, "notes_on_the_results": {"notes": ["Its phonons live so long that scattering by electrons, which is left out, may well dominate. So the conductivity may be several times too high, and fall too fast with temperature.", "The conductivity would be 4% higher without four-phonon scattering, and unchanged in the relaxation-time approximation.", "Our own correction for the longest sound waves, which phono3py's mesh samples poorly, gives 11% of the conductivity.", "A separate calculation of its harmonic spectrum, by frozen waves, found no imaginary mode at its own wavevectors."]}, "run_times": {"this_property": ["Drawing of randomly displaced supercells: 1 s on 4 vCPUs (AMD EPYC).", "r²SCAN single point, 66 runs: from 7 s (24 atoms, 72 k-points) to 55 s (40 atoms, 72 k-points) on 16 vCPUs, summing to 21 min.", "phono3py and FourPhonon, phonon Boltzmann transport with three-phonon scattering and randomly sampled four-phonon processes, after a fit of force constants to given forces (8 atoms, 1,331 three-phonon q-points): 63 s on 16 vCPUs (Intel Xeon).", "Together these used 6.0 vCPU-hours."]}}